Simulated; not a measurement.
{"formula": "SrGeSe2", "space_group": "Pmc2_1", "property": "electronic permittivity and Born charges", "method": {"name": "HSE06 perturbation theory, with the ions held, on the structure from r²SCAN+rVV10", "program": "dft", "known_error": "In our tests of HSE06 on 19 crystals without moments, the electronic permittivity was typically 2% from the measured one, and at worst 35% too low."}, "notes": ["Those differ slightly, which adds to the error of any difference between the runs, and can by itself fail a check.", "The indices and the reflectance, at normal incidence, hold well below the gap and above the vibrations, and the polarisability is by Clausius and Mossotti's relation. A single permittivity is a mean over directions, and the single index and the reflectance follow from the mean electronic permittivity. The principal indices are listed lowest first, and the birefringence is their spread.", "Tensors have x along a and y in the plane of a and b, and a Born tensor is that of the atom at its site's listed position, with a row for each direction of the field. An element's sites are numbered in the structure's order.", "The structure's stability wasn't tested in HSE06."], "caution": "Some of these results are doubtful; see the notes after them.", "values": {"electronic_permittivity": 9.16, "refractive_index": 3.03, "principal_refractive_indices": [2.721, 2.892, 3.421], "birefringence": 0.7, "reflectance_below_the_gap": 0.253, "electronic_polarisability_Å3_per_formula_unit": 18.0, "electronic_permittivity_tensor": [[11.7, 0, 0], [0, 8.36, 0], [0, 0, 7.4]], "born_charges_e": [{"site": "Sr", "mean": 2.59, "tensor": [[2.29, 0, 0], [0, 2.51, -0.17], [0, 0.07, 2.96]]}, {"site": "Ge", "mean": 2.46, "tensor": [[4.27, 0, 0], [0, 1.54, -0.73], [0, -0.74, 1.57]]}, {"site": "Se1", "mean": -2.93, "tensor": [[-4.86, 0, 0], [0, -2.26, -0.07], [0, -0.18, -1.66]]}, {"site": "Se2", "mean": -2.12, "tensor": [[-1.71, 0, 0], [0, -1.79, 0.23], [0, 0.16, -2.87]]}]}, "structure": {"cell": {"a": 4.204, "b": 4.282, "c": 11.469}, "sites": [["Sr", "2a", 0, 0.2165, 0], ["Ge", "2b", 0.5, 0.3665, 0.2294], ["Se", "2a", 0, 0.2639, 0.718], ["Se", "2b", 0.5, 0.2851, 0.4377]], "relaxed_in": "r²SCAN+rVV10", "starting_structure": "a calculated one from the Open Quantum Materials Database"}, "ground_state": {"method": "r²SCAN+rVV10", "program": "dft", "energy_above_hull_meV_per_atom": 42, "magnetic_order": "none"}, "notes_on_the_results": {"notes": ["The field's first k-mesh was too coarse, so HSE06's response is from a finer one.", "Where the gap without exact exchange is narrow or closed, as it is here, HSE06's electronic permittivity can be far off.", "The remaining notes are on the crystal's structure and ground state.", "At its size, the gap in r²SCAN+rVV10 is typically 20 to 40% too narrow, by our tests, and can be under half the real one."]}, "run_times": {"this_property": ["HSE06 single point (8 atoms, 36 k-points): 31 s on 16 vCPUs (Intel Xeon).", "HSE06 DFPT permittivity and Born charges with their ground state (8 atoms, 36 k-points): 11 min on 16 vCPUs (Intel Xeon).", "r²SCAN DFPT permittivity and Born charges with their ground state (8 atoms, 36 k-points): 3.7 min on 4 vCPUs (Intel Xeon).", "r²SCAN DFPT permittivity and Born charges with their ground state (8 atoms, 100 k-points, 864-point k-mesh for the density and further k-points of its own for the field's response): 2.6 min on 4 vCPUs (Intel Xeon 6975P-C).", "HSE06 DFPT permittivity and Born charges with their ground state (8 atoms, 144 k-points, further k-points of its own for the field's response): 13 min on 32 vCPUs (Intel Xeon).", "Together these used 11 vCPU-hours."]}}